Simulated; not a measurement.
{"formula": "PdAgZn5", "space_group": "Imma", "property": "Bader charges", "method": {"name": "r²SCAN, with Bader's analysis of the density", "program": "our DFT code", "known_error": "In our tests on over 100 crystals, our DFT code's and VASP's mean charges of an element differed by 0.01 e in the median, and by about 0.3 e at most, in perchlorates, where our DFT code's match a calculation with all the electrons."}, "notes": ["Sites are numbered by element in the order of the structure's list, and are given only where an element's atoms differ by 0.05 e or more.", "A Bader charge is not an oxidation state: in a salt it's usually smaller, and in an alloy it also counts how the atoms share the space.", "Our own script averages the atoms' charges, and gives any maximum of the density on a bond between two like atoms of a non-metal or metalloid to those atoms.", "Electrons between the atoms, as in an electride, count as an atom's unless the density has a maximum there."], "structure": {"cell": {"a": 7.951, "b": 8.018, "c": 6.795}, "sites": [["Pd", "4a", 0, 0, 0], ["Ag", "4e", 0, 0.25, 0.3136], ["Zn", "4e", 0, 0.25, 0.7048], ["Zn", "8g", 0.25, 0.0017, 0.25], ["Zn", "8i", 0.2124, 0.25, 0.9944]], "relaxed_in": "r²SCAN", "starting_structure": "a calculated one from the Alexandria database"}, "values": {"mean_charges_e": {"Pd": -0.71, "Ag": -0.24, "Zn": 0.19}, "charges_of_unlike_sites_e": {"Zn1": 0.16, "Zn2": 0.24, "Zn3": 0.16}, "mean_basin_volumes_Å3": {"Pd": 17.9, "Ag": 19.5, "Zn": 14.2}}, "ground_state": {"method": "r²SCAN", "program": "our DFT code", "energy_above_hull_meV_per_atom": 58, "magnetic_order": "none"}, "run_times": {"this_property": ["Our DFT code, r²SCAN single point with Bader charges (14 atoms, 500 k-points): 17 s on 16 vCPUs (AMD EPYC)."]}}